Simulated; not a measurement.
{"formula": "ScMg2Ni", "space_group": "Cmcm", "property": "relaxed structure and formation energy", "method": {"name": "r²SCAN", "program": "dft", "known_error": "On alloys and other crystals with few anions or none in our tests, it missed measured formation enthalpies by 0.05 eV per atom and volumes by 1.5% on average. Its competing phases and elements may have used any of our builds. Put on one zero, their energies agreed within 0.13 meV per atom in nine of ten, but about one magnetic run in fifty ended in another state."}, "notes": ["The hull is built from a list of measured and predicted phases of these elements, in the same method. Most of those were relaxed by a learned potential and then loosely by DFT, which in a few left the potential's cell as it was.", "In our tests the cohesive energies of 22 transition metals missed by 0.4 eV per atom on average, and a compound carries its elements' errors in proportion.", "The states at the Fermi level are averaged over about 0.1 eV.", "The formation energy is relative to hcp Sc (ferromagnetic in r²SCAN, unlike the real metal; the moments lower that metal by about 40 meV per Sc atom), hcp Mg and ferromagnetic fcc Ni."], "values": {"formation_energy_eV_per_atom": -0.174, "energy_above_hull_meV_per_atom": 66, "cohesive_energy_eV_per_atom": 3.2, "band_gap_eV": 0.0, "states_at_fermi_level_per_eV_per_atom": 0.69, "unenhanced_sommerfeld_coefficient_mJ_per_K2_per_mol_of_atoms": 1.62, "density_g_per_cm3": 3.33, "volume_Å3_per_atom": 18.98, "magnetic_order": "none", "dimensions_of_bonding": 3, "is_polar": false, "nearest_neighbours_Å": {"Sc–Ni": 2.53, "Mg–Ni": 2.63}, "neighbours": {"Sc": "3 Ni (2 at 2.53 and 1 at 3.24 Å, the nearest two 88° apart), 10 Mg (4 at 3.23, 4 at 3.26 and 2 at 3.32 Å) and 2 Sc at 3.50 Å", "Mg": "3 Ni (2 at 2.63 and 1 at 2.85 Å), 3 Mg (2 at 2.94 and 1 at 3.06 Å) and 5 Sc (2 at 3.23, 2 at 3.26 and 1 at 3.32 Å)", "Ni": "3 Sc (2 at 2.53 and 1 at 3.24 Å) and 6 Mg (4 at 2.63 and 2 at 2.85 Å)"}, "shortest_distances_of_other_pairs_Å": {"Ni–Ni": 3.5}, "lowest_mixture_of_other_formulas": [{"formula": "Sc2Mg3Ni2", "space_group": "Cmmm", "share_of_atoms": 0.875, "formation_energy_eV_per_atom": -0.274, "structure_is_by_analogy": true}, {"formula": "Mg", "share_of_atoms": 0.125}], "energy_above_that_mixture_meV_per_atom": 66}, "structure": {"cell": {"a": 3.502, "b": 10.128, "c": 8.562}, "sites": [["Sc", "4c", 0, 0.0732, 0.25], ["Mg", "8f", 0, 0.3566, 0.0561], ["Ni", "4c", 0, 0.7528, 0.25]], "relaxed_in": "r²SCAN", "before_relaxation": {"source": "a guess, made by putting other elements into a known structure and scaling its cell", "space_group": "Cmcm", "cell": {"a": 3.971, "b": 9.466, "c": 8.229}, "sites": [["Sc", "4c", 0, 0.058, 0.25], ["Mg", "8f", 0, 0.3528, 0.0563], ["Ni", "4c", 0, 0.7539, 0.25]]}}, "notes_on_the_results": {"notes": ["DFT reaches this structure both by itself and after a learned potential has taken the relaxation's first steps. No distortion of lower symmetry was looked for, except any that an order of spins or orbitals brings, so the crystal may be unstable against one.", "Another structure of this formula, one from Alexandria in space group I4/mmm, lies 18 meV per atom below the crystal. That structure has a formation energy of −0.192 eV per atom and 18.8 Å³ per atom, and is listed with 8 atoms in its primitive cell. On its own mesh of k-points, that structure's gap is zero in r²SCAN.", "No lower state came from starting with parallel or opposed spins."]}, "run_times": {"relaxation_and_ground_state": ["The learned potential PET-OMat, first guess at the structure, which DFT may not use (8 atoms): 10 s on 4 vCPUs (AMD EPYC).", "r²SCAN single point, 9 runs (8 atoms): from 10 s (72 k-points, spin-polarised) to 52 s (240 k-points, spin-polarised, light settings) on 4 vCPUs (Intel Xeon), summing to 3.7 min.", "r²SCAN single point, 4 runs (16 atoms, 120 k-points, spin-polarised, light settings): 14 to 19 s each on 16 vCPUs (Intel Xeon), summing to 64 s.", "r²SCAN relaxation (8 atoms, 288 k-points, 7 steps): 22 s on 16 vCPUs (Intel Xeon).", "r²SCAN relaxation, 2 runs (8 atoms): 12 s (96 k-points, 3 steps) and 49 s (120 k-points, 11 steps) on 4 vCPUs (Intel Xeon).", "r²SCAN single point with band energies (8 atoms, 288 k-points, bands at 274 k-points): 8 s on 16 vCPUs (Intel Xeon).", "Together these used 45 vCPU-minutes."]}}